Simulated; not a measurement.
{"series": "The I2 stacking fault on (0 0 0 1) in hcp Re, by biaxial strain", "what_changes": "the biaxial strain", "about": "These values are gathered from the members' own records, and the series may have further members that aren't given here. A pair of members is compared in the methods that have both. The methods disagree on it if two put it in opposite orders, each by more than any stated margin, and it's otherwise too close to tell if one is within that margin. Signs are counted likewise. A percentage is null where the mean size is within the margin. Agreement between methods doesn't show that they're right.", "quantities": [{"quantity": "the fault's energy, in mJ/m²", "methods_and_checks": [{"for": ["−2% of biaxial strain", "+2% of biaxial strain"], "about": "r²SCAN relaxed a member in the DFT code, with plane waves and PAW, and any other functional is a single point on that structure, scaled to its own volume but for HSE06 and TASK. The strain lies in the fault's plane, and the crystal is free along the normal. Against measured intrinsic faults in eight fcc metals, three of them from compilations, the median error was 7% (11 mJ/m²) in r²SCAN, 9% in PBEsol and 21% in RPBE. Other stackings weren't checked, nor any hcp metal but Co. The effect of strain or of carriers hasn't been checked against measurements."}, {"for": ["none"], "about": "r²SCAN relaxed a member in the DFT code, with plane waves and PAW, and any other functional is a single point on that structure, scaled to its own volume but for HSE06 and TASK. Against measured intrinsic faults in eight fcc metals, three of them from compilations, the median error was 7% (11 mJ/m²) in r²SCAN, 9% in PBEsol and 21% in RPBE. Other stackings weren't checked, nor any hcp metal but Co."}], "members": [{"member": "−2% of biaxial strain", "r2SCAN": 208.0, "PBEsol": 226.0, "RPBE": 205.0, "LDA": 236.0}, {"member": "none", "r2SCAN": 201.0, "PBEsol": 221.0, "RPBE": 200.0, "LDA": 233.0}, {"member": "+2% of biaxial strain", "r2SCAN": 195.0, "PBEsol": 218.0, "RPBE": 197.0, "LDA": 233.0}], "agreement": {"margin": 2.0, "all methods": {"on_each_member's_sign": {"agree": 3, "disagree": 0}, "on_each_pair's_order": {"agree": 2, "disagree": 0, "too_close_to_tell": 1}}, "PBEsol against r2SCAN": {"on_each_member's_sign": {"agree": 3, "disagree": 0}, "on_each_pair's_order": {"agree": 3, "disagree": 0}, "mean_difference": 20.3, "mean_absolute_difference_as_percent_of_the_mean_size": 10.1, "mean_absolute_difference_in_changes_between_members_as_percent_of_their_mean_size": 38.5}, "RPBE against r2SCAN": {"on_each_member's_sign": {"agree": 3, "disagree": 0}, "on_each_pair's_order": {"agree": 3, "disagree": 0}, "mean_difference": -0.667, "mean_absolute_difference_as_percent_of_the_mean_size": 1.0, "mean_absolute_difference_in_changes_between_members_as_percent_of_their_mean_size": 38.5}, "LDA against r2SCAN": {"on_each_member's_sign": {"agree": 3, "disagree": 0}, "on_each_pair's_order": {"agree": 2, "disagree": 0, "too_close_to_tell": 1}, "mean_difference": 32.7, "mean_absolute_difference_as_percent_of_the_mean_size": 16.2, "mean_absolute_difference_in_changes_between_members_as_percent_of_their_mean_size": 76.9}}}]}